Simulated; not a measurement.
{"material": "amorphous Y₀.₉La₀.₁O₁.₅ on Si₃Ge", "family": "amorphous insulators on silicon, germanium and other cubic channels", "design": {"channel": "Si3Ge", "host": "Y", "guest": "La", "share": 0.1, "nitrogen": 0}, "what": "band alignment of amorphous Y₀.₉La₀.₁O₁.₅ and Si₃Ge(001), as the mean of 10 stacks", "method": "A stack is periodic, with two abrupt interfaces on Si₃Ge(001), and has no native oxide, interlayer, hydrogen or fixed charge. The insulator has just enough extra anions to take the electrons of the faces' cut bonds. The channel is an unstrained, ordered cell of eight atoms, and not a random alloy. The insulator was melted and quenched between the faces by the learned potential PET-MAD, with every mass set to 25 u, under restraints that keep the channel whole, its back bonds free of anions, the anions apart and the film unpolarised. Then r²SCAN relaxed it for up to about eight steps at one k-point, with the channel's inner planes held, and lined up the two sides by the potentials at their atoms. The insulator's edges are medians over 6 cells of the glass alone, which PET-MAD quenched and r²SCAN relaxed. They are from PBE0 with 1/ε∞ of exact exchange, in one snapshot of PET-MAD's zero-point and 300 K vibrations. The channel's edges are HSE06's at r²SCAN's lattice, with the valence edge raised as spin–orbit coupling raises r²SCAN's. The code is our DFT code, but for the channel's lattice and spin–orbit shift and the glass's ε∞, which are VASP's. The optical permittivity is from r²SCAN in VASP.", "check_against_measurements": {"summary": "This method failed its check, against internal photoemission from one group on 12 channels and photoemission from seven groups on silicon. Between channels, a change in the insulator's conduction edge over the channel's valence edge was 0.68 eV off (root mean square), where 0.5 was allowed and predicting no change gives 0.70. A change of insulator was 0.69 eV off for electrons, against 0.64, and 0.87 for holes, against 0.92. Without silica, both were about twice as far off as predicting no change. Against internal photoemission, the conduction edges of insulators other than silica lay 0.5 eV too low on silicon, on average, and 0.5 eV too high on germanium. Barriers for holes were 0.7 eV too high on average, and Al₂O₃'s and HfO₂'s on silicon 0.9 to 2.3 eV too high. Nine of the alloy channels weren't compared, SiGe among them. The channel's gap, which the barrier for electrons subtracts, is unchecked, as are the density, the permittivity and the bonds.", "properties": {}}, "caveats": ["The potential feels no long-range field, and it sets where the ions near the interface end up, and so the interface's dipole. Melting eight pairs again in r²SCAN moved their mean barriers by up to 0.7 eV, and the standard errors leave that out.", "A stack has a gap if r²SCAN gives it over 0.3 eV at its one k-point. The others are averaged in, and the mean is unsound if they are the majority.", "By our own rule, a cell is partly crystallised if its cations' strongest Bragg peak is over half a perfect crystal's. Glassy ones have 0.15 to 0.4 of it, and some lie between.", "The hybrid's gaps of these glasses can miss those of real films by about 2 eV either way. Silica's is 9.9 eV against a measured 8.9 (Afanas'ev and Stesmans, 2000)."], "against_photoemission": "This very pair wasn't compared. In the check's Y₂O₃ on Si, the insulator's conduction edge over the channel's valence edge is 0.13 eV below the median of 2 series of measurements (whose values span 0.4 eV), and the barrier for holes is 0.14 eV below the median of 2 series of measurements (whose values span 0.8 eV). This design may miss by another amount.", "percent_of_stacks_with_a_gap": 100.0, "channel_gap_ev": 0.915, "values": {"electron_barrier_ev": 1.807, "hole_barrier_ev": 2.84, "insulator_gap_ev": 5.562, "density_g_cm3": 5.035, "optical_permittivity": 3.78}, "standard_errors_of_sampling": {"electron_barrier_ev": 0.136, "hole_barrier_ev": 0.082, "insulator_gap_ev": 0.115, "density_g_cm3": 0.044, "optical_permittivity": 0.028}, "standard_deviation_between_stacks_ev": 0.251, "with_the_glass_edges_from": {"r2scan": {"electron_barrier_ev": 1.263, "hole_barrier_ev": 1.753}, "hse06": {"electron_barrier_ev": 1.532, "hole_barrier_ev": 2.472}, "dielectric_dependent_pbe0_at_rest": {"electron_barrier_ev": 1.917, "hole_barrier_ev": 2.958}}, "partly_crystallised_but_counted_with_the_rest": {"stacks": "0 of 10", "cells_of_the_glass": "0 of 6"}, "definitions": "The barrier for holes is the channel's valence edge less the insulator's, and that for electrons is the insulator's conduction edge less the channel's. By our own rule, the glass's valence edge passes over one filled level for every 20 anions, which in oxides usually puts it 0.2 to 0.7 eV under the highest, and with nitrogen can put it further. Its conduction edge passes over up to as many empty levels that are spread over fewer than ten atoms.", "run_times": ["r²SCAN and HSE06 on the channel's crystal in our DFT code (8 atoms): 120 s on 16 vCPUs (Intel Xeon).", "melt, quench and vibrations of the glass with PET-MAD, 6 runs (100 atoms): 885 to 1,551 s each on 4 vCPUs (AMD EPYC, Intel Xeon).", "r²SCAN relaxation of the glass in our DFT code, 6 runs (100 atoms): 104 to 495 s each on 16 vCPUs (AMD EPYC, Intel Xeon).", "levels of the glass in our DFT code, once with HSE06 and twice with dielectric-dependent PBE0, 6 runs (100 atoms): 211 to 516 s each on 16 vCPUs (AMD EPYC, Intel Xeon).", "melt and quench of the insulator on the channel with PET-MAD, 10 runs (214 atoms): 561 to 1,478 s each on 16 vCPUs (AMD EPYC, Intel Xeon).", "r²SCAN relaxation of the stack in our DFT code, 10 runs (214 atoms): 145 to 557 s each on 16 vCPUs (AMD EPYC, Intel Xeon)."]}